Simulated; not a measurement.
{"formula": "WMoS4", "space_group": "Cmm2", "property": "point defect", "of": {"defect": "S vacancy", "site": ["S", "4e", 0, 0.1233, 0.3318]}, "method": {"name": "r²SCAN+rVV10 supercell at one k-point, searched from several starting structures in PBEsol, corrected for its size, and set against HSE06's band edges", "program": "VASP 6.6.1, with our DFT code for the band edges and the permittivity, and pydefect 0.10.1 for the correction", "known_error": "Seven anion vacancies' levels were 0.6 eV from measured ones on average; formation energies were 0.5 eV off for Schottky and Frenkel pairs, nearly all in halides, and a like calculation of neutral oxygen vacancies was 0.8 eV off."}, "notes": ["Charges from +2 to −4 were calculated, in a supercell of 48 atoms whose images lie 9.6 Å apart. There, at one mean-value k-point, away from Γ, VASP relaxed 15 defect structures with PBEsol, and then, with r²SCAN+rVV10, the best at each charge that the defect held. A relaxation stops, often at its first step in the second functional, once it is predicted to gain under 4 meV more in the first or 8 meV in the second, and that gain is counted. One that runs out of steps may have up to 50 meV left. The size correction (after Kumagai and Oba) uses a static permittivity of 5.3 to 14.0 by axis. Of two sites it is on the one that is lowest at a charge of +2, by 0.06 eV in PBEsol. Its other charges were started only there, and on another site its levels may differ."], "caution": "Some of these results are doubtful; see the notes after them.", "values": {"host_band_gap_eV": 1.53, "stable_charges": [0, -1], "transition_levels": [{"charges": "0/-1", "above_valence_band_eV": 0.91, "below_conduction_band_eV": 0.63}], "formation_energy_with_fermi_level_at_valence_band_top_eV": {"0": 1.64, "-1": 2.54, "-2": 4.18}, "formation_energy_with_fermi_level_in_mid_gap_eV": 1.64, "growth_for_these_energies": {"favours_the_defect": "most", "chemical_potentials_from_elements_at_0_K_eV": {"S": -1.38}, "in_equilibrium_with": ["elemental W", "solid MoS₂ from the Materials Project"]}, "opposite_growth": {"chemical_potentials_from_elements_at_0_K_eV": {"S": 0.0}, "in_equilibrium_with": ["elemental S"], "adds_to_formation_energy_eV": 1.37}, "unpaired_electrons": {"0": 0, "-1": 1}, "capture_of_a_carrier": {"charge_before": -1, "captures": "hole", "zero_phonon_line_eV": 0.9, "relaxation_energy_eV": 0.08, "mean_phonon_energy_meV": null, "huang_rhys_factor": null, "classical_barrier_to_nonradiative_capture_eV": null, "emission_peak_if_radiative_eV": 0.83, "emission_width_at_300_K_eV": 0.15}}, "structure": {"cell": {"a": 3.179, "b": 12.644, "c": 5.488}, "sites": [["W", "2a", 0, 0, 0], ["Mo", "2b", 0, 0.5, 0.4978], ["S", "4e", 0, 0.1233, 0.3318], ["S", "4e", 0, 0.3769, 0.833]], "relaxed_in": "r²SCAN+rVV10", "starting_structure": "a calculated one from the Open Quantum Materials Database"}, "ground_state": {"method": "r²SCAN+rVV10", "program": "our DFT code", "energy_above_hull_meV_per_atom": 3, "magnetic_order": "none"}, "notes_on_the_results": {"notes": ["Aligned by the mean electrostatic potential, HSE06's valence-band top lies 0.26 eV below r²SCAN+rVV10's, and its conduction-band bottom 0.19 eV above r²SCAN+rVV10's, whose gap is 1.08 eV with the supercell's settings. These values leave out spin–orbit coupling, which narrows the ground state's gap by 0.05 eV. Unless it is said below, a deep level stays put while those edges move, so its depth changes by that edge's shift.", "At a charge of 0, its nearest W (at first 2.40 Å away) moves by under 0.05 Å on average, and its 2 nearest Mo (at first 2.41 Å away) move by under 0.05 Å on average. At a charge of −1, with one unpaired electron and 75% of the atoms' spin on two Mo, its nearest W (at first 2.40 Å away) moves by under 0.05 Å on average, and its 2 nearest Mo (at first 2.41 Å away) move about 0.05 Å outwards.", "These energies put the crystal 3 meV per atom above its competing phases of other formulas, which is within the functional's error, so it is taken as level with them, which narrows the chemical potentials' range or fixes them.", "At a charge of −1 the defect can capture a hole from the valence-band top, which frees 0.90 eV. The atoms then move, by 1.2 amu^½ Å in mass-weighted distance, and give 0.08 eV to phonons, so the emission peaks at 0.83 eV. They relax too little within the cell for the phonons' energy to be told from noise, but by a classical estimate the band is 0.15 eV wide at half its height at 300 K. As it came, that energy is 26 meV, for a Huang–Rhys factor of 3.0, which is only for information. The two states' parabolas cross 2.2 eV up, which is the classical barrier to capture without light. Any error in HSE06's gap passes into these energies. With so little relaxation the barrier can't be told from noise either. In our tests in GaN, this method's emission peaks were 0.15 to 0.9 eV too low.", "These numbers aren't settled, and are only for information. With the Fermi level at the valence-band top, the formation energy came out at 6.23 eV at a charge of −3 and 9.02 eV at −4.", "The remaining notes are on the crystal's structure and ground state.", "At its size, the gap in r²SCAN+rVV10 is typically 20 to 40% too narrow, by our tests, and can be under half the real one."]}, "run_times": {"this_property": ["Our DFT code, r²SCAN single point, 2 runs (6 atoms): 5 s (120 k-points) and 9 s (360 k-points) on 4 vCPUs (AMD EPYC).", "Our DFT code, r²SCAN single point with band energies, 4 runs (6 atoms): from 6 s (120 k-points, bands at 35 k-points) to 8 s (162 k-points, bands at 4 k-points) on 4 vCPUs (AMD EPYC), summing to 30 s.", "Our DFT code, HSE06 single point with band energies (6 atoms, 162 k-points, bands at 3 k-points): 60 s on 16 vCPUs (AMD EPYC).", "Our DFT code, r²SCAN DFPT Γ-point phonons, permittivity and Born charges with their ground state (6 atoms, 160 k-points, further k-points of its own for the field's response): 25 s on 16 vCPUs (AMD EPYC).", "pydefect, finite-size charge corrections, 18 runs: 2 to 3 s each on 4 vCPUs, summing to 50 s.", "Its runs, timed or not, include those on the perfect crystal, and any on an element, but not those behind its hull of competing phases."]}}